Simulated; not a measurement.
{"formula": "ZrSe2", "space_group": "P-3m1", "property": "a calculation that gave no result", "of": "relaxed structure and ground state", "method": {"name": "AM05", "program": "VASP 6.6.1", "in_general": "The crystal is relaxed with density functional theory in VASP, a plane-wave PAW code, using AM05, a GGA functional, with spin. DFT starts from a learned potential's guess (PET-MAD or PET-OMat) where that lies near the starting structure, and from the starting structure too where the guess goes far. A few collinear magnetic orders are tried wherever a moment survives, and the relaxation keeps the starting symmetry unless such an order lowers it. All this is at 0 K, for perfectly ordered crystals, without zero-point energy, spin–orbit coupling, a Hubbard U or long-range dispersion forces. VASP gives the energies, forces and stresses, and our own optimiser moves the atoms and the cell, with the stress corrected for the finite cutoff."}, "notes": ["Its times may leave out other runs that it had begun."], "structure": {"relaxed_in": null, "starting_structure": "a calculated one from the Materials Project", "before_relaxation": {"space_group": "P-3m1", "cell": {"a": 3.811, "c": 6.4}, "sites": [["Zr", "1a", 0, 0, 0], ["Se", "2d", "1/3", "2/3", 0.2441]]}}, "notes_on_the_results": {"notes": ["The electrons did not reach self-consistency."]}, "run_times": {"this_calculation": ["VASP, AM05 single point (3 atoms, 75 k-points, spin-polarised, light settings): 2.4 min on 16 vCPUs (AMD EPYC).", "The learned potential PET-OMat, finite-difference Hessian to precondition DFT's relaxation (3 atoms): 11 s on 4 vCPUs (AMD EPYC).", "VASP, AM05 relaxation, with its SCF unconverged, 2 runs (3 atoms, 144 k-points): 27 to 28 s each on 16 vCPUs.", "VASP, check of an input that wasn't run, unfinished: 2 s on 16 vCPUs (AMD EPYC).", "Together these used 54 vCPU-minutes."]}}